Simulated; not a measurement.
{"formula": "MgPtTe2", "space_group": "Immm", "property": "optical response and colour of a metal", "method": {"name": "r²SCAN+rVV10", "program": "dft", "known_error": "In our tests on 21 metals, its reflectance near 633 nm missed the measured one by 4 percentage points in the median, but by 19 to 28 in copper, TiN and AuAl₂, and in an earlier test by 38 in VN."}, "notes": ["The spectrum is that of independent particles, without local fields or spin–orbit coupling. The free electrons' damping isn't calculated, but taken as 0.1 eV. The transitions between bands are smeared by 0.1 eV, and their lifetimes, which would smooth peaks and dips, are left out.", "A reflectance is a flat surface's at normal incidence, and the colour is that of its mirror reflection in daylight. They and ε are means over polarisations. The film is free-standing and has that mean ε, and the sunlight is AM1.5G. The sphere is far smaller than the wavelength, and a value for a range is a mean over photon energy.", "Local fields would change ε most for light polarised perpendicular to its layers.", "The lowest plasmon is taken as the first energy at which ε₁ rises through zero with an ε₂ under 2, or under 5 if that zero is sharp. The strongest peak of energy loss can lie far higher."], "values": {"unscreened_plasma_energy_of_free_electrons_eV": 1.52, "least_unscreened_plasma_energy_over_polarisations_eV": 1.02, "polarisation_of_plasmon_and_onset": "along b", "lowest_plasmon_eV": 0.63, "interband_onset_eV": 1.62, "width_of_clear_window_above_plasmon_eV": 0.99, "reflectance_percent": {"450 nm": 41, "550 nm": 46, "633 nm": 46, "650 nm": 45}, "permittivity_at_633_nm": {"ε1": 22, "ε2": 20}, "interband_ε2": {"0.5 eV": 0.0, "0.75 eV": 0.03, "1 eV": 0.07, "1.25 eV": 0.7, "1.5 eV": 2.7, "2 eV": 22, "3 eV": 11, "5 eV": 9.6}, "colour_CIELAB": {"L*": 73, "a*": -1, "b*": 5, "C*": 5}, "sunlight_absorbed_by_an_opaque_piece_percent": 62, "daylight_through_a_10_nm_film_percent": 23, "width_of_hyperbolic_range_eV": 0.27, "absorption_of_a_small_sphere_in_water_um2_per_um3": {"400 to 700 nm": 10, "700 to 1350 nm": 0.64}, "mean_interband_ε2_from_800_to_2500_nm": 0.62}, "structure": {"cell": {"a": 3.889, "b": 4.42, "c": 12.504}, "sites": [["Mg", "2a", 0, 0, 0], ["Pt", "2c", 0.5, 0.5, 0], ["Te", "4j", 0.5, 0, 0.3533]], "relaxed_in": "r²SCAN+rVV10", "starting_structure": "a calculated one from the Alexandria database"}, "ground_state": {"method": "r²SCAN+rVV10", "program": "dft", "energy_above_hull_meV_per_atom": 111, "magnetic_order": "none"}, "notes_on_the_results": {"notes": ["The free electrons' plasma energy is 1.52 eV (1.6 along a, 1.8 along b and 1.0 along c). The plasmon is given for light polarised along b, where the crystal conducts best. With the transitions between bands, the lowest plasmon lies at 0.63 eV, where that polarisation's ε₁ rises through zero and ε₂, with the free electrons' part, is 1.3. By axis, the lowest plasmons are: none under 8 eV (a zero at 0.38 eV is too damped) along a, 0.63 eV along b and none under 8 eV (a zero at 0.25 eV is too damped) along c.", "Up to 8 eV, the mean ε₂ of the transitions between bands has local peaks of 23 at 2.1 eV and 9.9 at 5.2 eV. For light polarised along b, the ε₂ of the transitions between bands first reaches 1 at 1.62 eV. It stays under 1 from the plasmon up to 1.62 eV, which is a clear window of 0.99 eV.", "At 633 nm, by axis, ε is 36 + 31i along a, 9.7 + 2.6i along b and 19 + 25i along c. Depending on the polarisation, it reflects 58% along a, 27% along b and 53% along c, a contrast of 31 points.", "Between 0.5 and 5 eV, a small sphere of it in water absorbs with its most prominent peak at 0.54 eV, where its cross-section for each volume is 9.2 μm² per μm³ and ε is −3.1 + 2.1i for the polarisation that absorbs most. By 5 eV that cross-section has risen further, to 40. The sphere's plasmon needs ε₁ near −3.5 and a small ε₂.", "From 0.3 eV, the lowest energy that is looked at, to 0.57 eV the crystal is hyperbolic: ε₁ is negative for one polarisation and positive for another, and in both larger in size than ε₂. The loss matters least at 0.37 eV, where ε is −0.46 + 4.7i along a, −15 + 6.2i along b and 7.0 + 1.9i along c. Its upper end is set by the negative ε₁, and just beyond it ε is −1.6 + 1.7i along b."]}, "run_times": {"this_property": ["r²SCAN+rVV10 single point with independent-particle optics (4 atoms, 576 k-points, 67 bands, k·p interpolation between the k-points): 69 s on 4 vCPUs (Intel Xeon)."]}}